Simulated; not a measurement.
{"formula": "PO2F", "space_group": "P2_12_12_1", "property": "Bader charges", "method": {"name": "r²SCAN+rVV10, with Bader's analysis of the density", "program": "our DFT code", "known_error": "In our tests on over 100 crystals, our DFT code's and VASP's mean charges of an element differed by 0.01 e in the median, and by about 0.3 e at most, in perchlorates, where our DFT code's match a calculation with all the electrons."}, "notes": ["Sites are numbered by element in the order of the structure's list, and are given only where an element's atoms differ by 0.05 e or more.", "A Bader charge is not an oxidation state: in a salt it's usually smaller, and in an alloy it also counts how the atoms share the space.", "Our own script averages the atoms' charges, and gives any maximum of the density on a bond between two like atoms of a non-metal or metalloid to those atoms.", "The remaining notes are on the crystal's structure and ground state.", "The gap in r²SCAN+rVV10 is typically 20 to 30% too narrow, by our tests."], "caution": "The crystal's structure or ground state is in some doubt; see the notes after the results.", "structure": {"cell": {"a": 4.597, "b": 4.745, "c": 8.902}, "sites": [["P", "4a", 0.3104, 0.1588, 0.0941], ["O", "4a", 0.134, 0.2812, 0.9558], ["O", "4a", 0.2365, 0.2608, 0.2421], ["F", "4a", 0.2192, 0.158, 0.5698]], "relaxed_in": "r²SCAN+rVV10", "starting_structure": "a calculated one from the Open Quantum Materials Database"}, "values": {"mean_charges_e": {"P": 3.89, "O": -1.54, "F": -0.82}, "charges_of_unlike_sites_e": {"O1": -1.59, "O2": -1.48}, "mean_basin_volumes_Å3": {"P": 2.9, "O": 16.0, "F": 13.6}}, "ground_state": {"method": "r²SCAN+rVV10", "program": "our DFT code", "energy_above_hull_meV_per_atom": 15, "magnetic_order": "none"}, "notes_on_the_results": {"notes": ["The remaining notes are on the crystal's structure and ground state.", "The crystal's relaxation moved far from the starting structure."]}, "run_times": {"this_property": ["Our DFT code, r²SCAN+rVV10 single point with Bader charges (16 atoms, 192 k-points): 37 s on 4 vCPUs (AMD EPYC)."]}}